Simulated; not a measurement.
{"formula": "UB2", "space_group": "P6/mmm", "property": "relaxed structure and ground state", "method": {"name": "rev-vdW-DF2", "program": "VASP 6.6.1", "in_general": "The crystal is relaxed with density functional theory in VASP, a plane-wave PAW code, using rev-vdW-DF2, a nonlocal van der Waals functional, with spin. DFT starts from a learned potential's guess (PET-MAD or PET-OMat) where that lies near the starting structure, and from the starting structure too where the guess goes far. A few collinear magnetic orders are tried wherever a moment survives, and the relaxation keeps the starting symmetry unless such an order lowers it. All this is at 0 K, for perfectly ordered crystals, without zero-point energy, spin–orbit coupling or a Hubbard U. VASP gives the energies, forces and stresses, and our own optimiser moves the atoms and the cell, with the stress corrected for the finite cutoff.", "caveats": ["Spin–orbit coupling, which is left out, splits the 5f bands of uranium, and DFT can miss strong correlation in them, so the real states at the Fermi level may be quite different."]}, "notes": ["Uranium has no stable isotope, so this crystal is radioactive."], "structure": {"cell": {"a": 3.076, "c": 4.019}, "sites": [["U", "1a", 0, 0, 0], ["B", "2d", "1/3", "2/3", 0.5]], "relaxed_in": "rev-vdW-DF2", "starting_structure": "a measured one from the Crystallography Open Database", "before_relaxation": {"space_group": "P6/mmm", "cell": {"a": 3.13, "c": 3.989}, "sites": [["U", "1a", 0, 0, 0], ["B", "2d", "1/3", "2/3", 0.5]]}}, "values": {"volume_Å3_per_atom": 10.98, "density_g_per_cm3": 13.09, "formation_energy_eV_per_atom": -0.605, "band_gap_eV": 0.0, "magnetic_order": "none"}, "measured": ["Measured at an unlisted temperature: a = 3.130 Å and c = 3.989 Å (Toth et al., Monatshefte für Chemie - Chemical Monthly, 1961; COD 1510847). The relaxed volume is 2.7% smaller."], "notes_on_the_results": {"notes": ["Relaxed UB₂: space group P6/mmm, 3 atoms in the primitive cell, 10.98 Å³ per atom, 13.09 g/cm³", "Neighbours: U has 12 B at 2.68 Å and 6 U at 3.08 Å. B has 3 B at 1.78 Å and 6 U at 2.68 Å.", "Formation energy: −0.605 eV per atom, from α-U (space group Cmcm) and α-rhombohedral B (space group R-3m).", "Magnetism: no moments. No lower state came from starting with parallel spins.", "Band gap (rev-vdW-DF2): none, so it is a metal. The density of states at the Fermi level, averaged over about 0.1 eV, is 0.85 per eV per atom. Spin–orbit coupling, which is left out, splits the 5f bands of uranium, and DFT can miss strong correlation in them, so the real states at the Fermi level may be quite different."]}, "run_times": {"this_calculation": ["VASP, rev-vdW-DF2 single point, 3 runs (3 atoms, light settings): from 15 s (800 k-points) to 67 s (180 k-points, spin-polarised) on 16 vCPUs (AMD EPYC), summing to 1.7 min.", "The learned potential PET-OMat, finite-difference Hessian to precondition DFT's relaxation, 2 runs (3 atoms): 11 to 12 s each on 4 vCPUs (AMD EPYC).", "VASP, rev-vdW-DF2 relaxation, 2 runs (3 atoms, 3 steps): 45 s (800 k-points) and 91 s (3,757 k-points) on 16 vCPUs (AMD EPYC).", "VASP, rev-vdW-DF2 single point with band energies (3 atoms, 1,690 k-points, bands at 255 k-points): 28 s on 16 vCPUs (Intel Xeon).", "Together these used 73 vCPU-minutes."]}}